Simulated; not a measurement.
{"material": "amorphous Si₆₈H₃₂ at 1.885 g/cm³", "family": "covalent amorphous films", "design": {"base": "Si", "second": "H", "second_percent": 32, "third": null, "third_percent": 0, "fourth": null, "fourth_percent": 0, "packing": 87}, "nominal_atomic_percent": {"H": 32.0, "Si": 68.0}, "method": "One cell of this glass, which learned potentials quenched from the melt and DFT then relaxed. One cell's values scatter about the glass's. Springs hindered gas molecules from forming while it was hot, and where there is Si they also hinder any O from bonding to C or H. The density is an input. So fast a quench leaves far more dangling bonds than a real film has, and the composition may really crystallise or unmix. VASP then calculated the cells in r²SCAN+rVV10 at one k-point, without spin. A cell counts as relaxed if no force is over 0.15 eV/Å. A learned potential proposes how the ions follow a strain or a field, and directions in which it slides are pinned. That can leave one cell's modulus a fifth too high. The moduli are Voigt's averages, an upper bound. Neighbours are counted within 0.4 Å of the sum of their covalent radii but not across four-membered rings, and their means are over the atoms other than hydrogen. The mean bond length averages each kind of bond's median, and leaves out bonds to hydrogen. The formation energy is from the elements' crystals and molecules, whose runs had their own cutoff and k-meshes, with no correction. The electrons' responses are plain r²SCAN's. The spectrum is of independent electrons on a finer mesh, with the empty bands raised by HSE06's shift. The index is at 633 nm, from ε∞ in a finite field, with that spectrum's dispersion. A defect's absorption can pull a cell's index below √ε∞.", "check_against_measurements": {"summary": "Against measurements on deposited films, at their measured densities, this method's mean error, and its root-mean-square error in a change, were: Young's modulus 15% high and 31% (9 cases, and 4 with no value); index 31% high and 76% (10 cases, and 7 with no value); dielectric constant κ 4% low and 23% (13 cases, and 1 with no value). Over amorphous materials of all sorts, they were 1% high and 2% for 50 bond lengths, and 1% high and 13% for 53 coordination numbers. The index did no better than predicting no change. No formation energy or thermal conductivity was compared.", "properties": {"Young's modulus": {"bar": "missed, with an error in a change of 31%, against a bar of 22% and 143% for predicting no change", "least_change_taken_as_resolved": "37%"}, "dielectric constant κ": {"bar": "missed, with an error in a change of 23%, against a bar of 15% and 40% for predicting no change", "least_change_taken_as_resolved": "27%"}, "mean bond length": {"bar": "missed, with an error in a change of 2.7% among films, against a bar of 2% and 22% for predicting no change", "least_change_taken_as_resolved": "4%"}, "mean coordination number": {"bar": "missed, with an error in a change of 13% (15% among films), against a bar of 10% and 69% for predicting no change", "least_change_taken_as_resolved": "17%"}}, "failed": {"refractive index": "an error in a change of 76%, against a bar of 3.5% and 18% for predicting no change"}}, "caution": "Some of these results are doubtful; see the notes after them.", "atoms_in_the_cell": {"H": 42, "Si": 89}, "density_g_per_cm3": 1.885, "youngs_modulus_gpa": 56.272, "mean_coordination": 3.966, "mean_bond_length_angstrom": 2.356, "formation_energy_ev_per_atom": 0.218, "pressure_gpa": -0.076, "bulk_modulus_gpa": 35.63, "shear_modulus_gpa": 22.749, "hse06_gap_between_levels_at_gamma_ev": 0.398, "failures": ["It gave no response to a field. Its gap in r²SCAN is under 0.25 eV, which is too narrow for a finite field."], "structure_from_the_learned_potential": {"cubic_cell_side_angstrom": 13.083, "positions_angstrom": {"H": [[9.429, 7.338, 8.129], [5.83, 10.106, 10.585], [0.833, 6.082, 10.904], [3.911, 7.049, 0.055], [8.044, 8.754, 9.51], [12.425, 7.913, 8.429], [9.707, 7.52, 0.539], [2.874, 8.167, 11.337], [4.768, 5.792, 5.631], [12.956, 0.123, 12.181], [10.711, 12.53, 12.162], [3.013, 5.377, 11.639], [8.559, 2.114, 10.543], [12.689, 1.74, 0.556], [12.135, 11.798, 7.65], [7.247, 0.725, 11.844], [9.119, 2.115, 0.076], [9.007, 11.372, 10.443], [11.097, 10.852, 9.429], [12.339, 4.95, 9.236], [10.725, 2.655, 11.0], [8.771, 10.381, 1.554], [10.587, 3.902, 0.203], [6.769, 2.613, 0.121], [4.144, 4.935, 0.793], [6.808, 12.174, 0.579], [2.877, 2.566, 1.005], [9.031, 6.953, 10.758], [3.261, 4.849, 5.948], [1.29, 3.444, 2.199], [4.635, 3.592, 10.36], [1.754, 3.99, 10.182], [12.517, 6.135, 6.949], [1.662, 6.91, 12.995], [3.507, 1.68, 11.371], [12.256, 9.519, 11.866], [2.673, 5.098, 3.166], [1.281, 1.949, 11.539], [7.645, 5.419, 12.471], [9.381, 10.132, 12.46], [5.808, 5.637, 11.297], [8.945, 5.002, 9.394]], "Si": [[2.083, 5.401, 10.491], [1.193, 12.432, 9.722], [4.152, 8.087, 12.108], [12.449, 0.674, 1.57], [5.639, 3.644, 3.281], [11.523, 5.769, 5.894], [8.773, 10.49, 7.198], [12.631, 11.023, 8.822], [6.731, 9.955, 6.024], [10.838, 4.324, 1.614], [6.237, 4.643, 7.736], [1.372, 7.024, 5.029], [6.217, 10.844, 11.835], [12.2, 3.678, 8.466], [8.041, 9.485, 12.49], [7.896, 2.058, 0.918], [3.03, 2.34, 7.785], [3.849, 11.806, 7.229], [3.367, 1.195, 1.33], [7.293, 8.245, 1.263], [5.459, 10.729, 4.071], [7.551, 0.082, 5.372], [3.988, 0.471, 12.104], [4.465, 10.114, 0.213], [1.453, 2.334, 5.262], [10.6, 10.928, 3.727], [6.205, 12.865, 3.512], [4.691, 7.228, 2.931], [6.088, 3.577, 5.611], [10.891, 8.047, 1.288], [7.865, 3.233, 2.919], [1.097, 3.539, 7.198], [10.899, 7.898, 5.416], [3.878, 10.322, 9.088], [8.815, 5.29, 2.421], [2.993, 6.466, 8.614], [2.417, 8.685, 8.26], [4.625, 1.522, 3.366], [11.211, 0.469, 6.347], [9.657, 11.941, 5.613], [3.379, 10.811, 5.138], [2.091, 0.169, 7.738], [11.162, 12.065, 0.427], [0.588, 0.283, 5.872], [7.29, 5.916, 0.746], [0.279, 0.975, 11.043], [6.104, 0.026, 11.2], [12.216, 6.201, 1.847], [4.95, 3.037, 9.011], [8.1, 2.306, 5.026], [0.167, 9.019, 7.866], [1.495, 11.948, 4.155], [2.523, 6.582, 3.061], [5.802, 7.018, 10.745], [7.935, 7.961, 10.766], [1.622, 12.843, 1.92], [12.009, 9.829, 0.229], [2.836, 11.594, 11.164], [9.599, 11.6, 9.095], [2.134, 5.514, 6.667], [8.509, 4.157, 8.24], [0.806, 9.468, 1.518], [3.452, 8.665, 6.116], [10.465, 4.01, 6.889], [5.252, 5.317, 1.714], [7.361, 7.767, 5.452], [8.25, 7.468, 3.288], [11.524, 2.464, 3.033], [5.32, 6.744, 8.48], [10.437, 2.36, 5.23], [12.855, 5.586, 4.027], [13.012, 8.827, 5.524], [7.518, 12.972, 1.63], [9.432, 11.683, 1.866], [9.192, 8.195, 6.934], [10.164, 8.673, 3.401], [5.405, 9.276, 2.169], [8.365, 1.957, 9.072], [11.601, 2.0, 9.987], [0.514, 3.453, 3.468], [6.218, 1.044, 9.025], [2.265, 11.0, 0.422], [4.366, 1.907, 5.812], [5.313, 9.003, 7.657], [12.997, 10.339, 3.681], [1.171, 7.146, 1.288], [10.289, 0.686, 8.555], [5.678, 0.174, 6.904], [5.096, 7.167, 5.205]]}}, "structure_relaxed_by_dft": {"cubic_cell_side_angstrom": 13.083, "positions_angstrom": {"H": [[9.504, 7.276, 8.095], [5.802, 10.034, 10.59], [0.844, 6.146, 10.946], [3.9, 7.033, 0.099], [8.041, 8.705, 9.492], [12.298, 7.985, 8.389], [9.703, 7.524, 0.513], [2.901, 8.197, 11.358], [4.767, 5.793, 5.679], [12.973, 0.187, 12.164], [10.734, 12.531, 12.124], [3.033, 5.361, 11.645], [8.552, 2.085, 10.513], [12.689, 1.774, 0.534], [12.096, 11.826, 7.61], [7.252, 0.694, 11.801], [9.067, 2.148, 0.041], [9.086, 11.396, 10.451], [11.124, 10.818, 9.469], [12.312, 4.988, 9.177], [10.689, 2.703, 10.985], [8.785, 10.386, 1.529], [10.579, 3.893, 0.18], [6.684, 2.574, 0.145], [4.137, 4.985, 0.809], [6.83, 12.167, 0.596], [2.958, 2.578, 0.951], [9.023, 6.905, 10.777], [3.268, 4.819, 5.98], [1.247, 3.465, 2.183], [4.765, 3.541, 10.468], [1.682, 4.018, 10.184], [12.495, 6.149, 6.955], [1.673, 6.872, 13.02], [3.502, 1.676, 11.332], [12.303, 9.472, 11.84], [2.714, 5.107, 3.189], [1.326, 1.986, 11.457], [7.63, 5.377, 12.49], [9.363, 10.177, 12.431], [5.793, 5.623, 11.341], [8.958, 4.93, 9.408]], "Si": [[2.066, 5.416, 10.516], [1.155, 12.457, 9.698], [4.163, 8.072, 12.156], [12.463, 0.688, 1.54], [5.616, 3.648, 3.3], [11.504, 5.775, 5.886], [8.825, 10.454, 7.188], [12.602, 11.049, 8.782], [6.735, 9.972, 6.103], [10.837, 4.312, 1.591], [6.205, 4.624, 7.759], [1.342, 6.973, 5.026], [6.204, 10.8, 11.821], [12.177, 3.701, 8.423], [8.05, 9.475, 12.498], [7.863, 2.074, 0.915], [3.037, 2.343, 7.882], [3.846, 11.819, 7.221], [3.422, 1.195, 1.286], [7.318, 8.232, 1.287], [5.51, 10.749, 4.113], [7.576, 0.082, 5.422], [3.993, 0.472, 12.067], [4.484, 10.113, 0.264], [1.568, 2.374, 5.243], [10.619, 10.946, 3.716], [6.274, 12.869, 3.536], [4.698, 7.25, 2.956], [5.991, 3.517, 5.649], [10.881, 8.05, 1.278], [7.837, 3.236, 2.934], [1.107, 3.524, 7.211], [10.914, 7.909, 5.373], [3.795, 10.345, 9.112], [8.821, 5.276, 2.427], [2.97, 6.469, 8.624], [2.384, 8.682, 8.253], [4.669, 1.488, 3.338], [11.256, 0.502, 6.338], [9.716, 11.943, 5.625], [3.394, 10.823, 5.128], [2.096, 0.176, 7.729], [11.187, 12.059, 0.388], [0.615, 0.346, 5.838], [7.292, 5.899, 0.759], [0.282, 1.032, 11.008], [6.107, 13.068, 11.164], [12.201, 6.198, 1.857], [4.967, 3.017, 9.084], [8.077, 2.31, 5.048], [0.138, 9.025, 7.837], [1.502, 11.96, 4.151], [2.534, 6.594, 3.082], [5.804, 7.006, 10.787], [7.946, 7.936, 10.772], [1.644, 12.871, 1.913], [12.014, 9.814, 0.189], [2.777, 11.61, 11.172], [9.621, 11.622, 9.078], [2.13, 5.501, 6.679], [8.487, 4.132, 8.231], [0.801, 9.458, 1.51], [3.495, 8.7, 6.159], [10.425, 4.018, 6.855], [5.252, 5.324, 1.742], [7.35, 7.78, 5.487], [8.252, 7.454, 3.328], [11.509, 2.451, 3.008], [5.3, 6.734, 8.519], [10.423, 2.366, 5.2], [12.83, 5.547, 4.032], [13.034, 8.82, 5.499], [7.551, 12.975, 1.634], [9.461, 11.685, 1.842], [9.217, 8.156, 6.924], [10.149, 8.701, 3.381], [5.452, 9.292, 2.209], [8.367, 1.921, 9.037], [11.58, 2.052, 9.979], [0.495, 3.416, 3.475], [6.215, 1.008, 8.984], [2.274, 10.988, 0.433], [4.153, 1.914, 5.752], [5.296, 9.025, 7.743], [13.008, 10.335, 3.66], [1.172, 7.13, 1.305], [10.322, 0.699, 8.542], [5.627, 0.207, 6.849], [5.087, 7.163, 5.239]]}}, "notes_on_the_results": {"known_limit": "A later test found that the cells of amorphous Si₆₈H₃₂ at 1.885 g/cm³ (a packing of 87) have partly unmixed. On average, Si is 88% of the atoms in a cell's richer half and 51% in the other, where a random mix would give about 75% and 61%. The means over the cells may therefore depend on their size, and needn't be a uniform film's. "}, "run_times": ["melt and quenches on learned NEPs in LAMMPS, and an anneal on PET-MAD-S 1.6, 6 runs (131 to 132 atoms): 3,021 to 3,714 s each on 4 vCPUs (Intel Xeon).", "r²SCAN+rVV10 relaxation in VASP, 6 runs (131 to 132 atoms): 345 to 877 s each on 16 vCPUs (AMD EPYC, Intel Xeon).", "r²SCAN response to a field in VASP, with no result, 3 runs: 47 to 68 s each on 16 vCPUs (AMD EPYC, Intel Xeon).", "r²SCAN+rVV10 elastic constants in VASP, 5 runs (131 atoms): 547 to 1,745 s each on 16 vCPUs (AMD EPYC, Intel Xeon).", "HSE06 levels in VASP, 4 runs (131 atoms): 91 to 720 s each on 16 vCPUs (AMD EPYC).", "r²SCAN optical spectrum in VASP, 4 runs (131 atoms): 366 to 469 s each on 16 vCPUs (AMD EPYC, Intel Xeon).", "r²SCAN response to a field in VASP (131 atoms): 1,344 s on 16 vCPUs (AMD EPYC).", "r²SCAN response to a field in VASP (again, by damped steps, as the Born charges had missed their sum rule) (131 atoms): 1,950 s on 16 vCPUs (Intel Xeon).", "r²SCAN+rVV10 force constants in VASP (131 atoms): 376 s on 16 vCPUs (Intel Xeon).", "r²SCAN+rVV10 elastic constants in VASP, with no result: 596 s on 16 vCPUs (Intel Xeon)."]}